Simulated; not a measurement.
{"property": "XPS core-level shifts at a defect", "host": "crystalline InGaZnO₄, with Ga and Zn ordered in rows", "formula": "InGaZnO4", "space_group": "P2/m", "defect": "Al on a site of Ga next to Sn on a site of Ga", "symbol": "Al_Ga–Sn_Ga(+1)", "charge": 1, "series": ["Core-level shifts of Al in crystalline InGaZnO₄, with Ga and Zn ordered in rows", "Core-level shifts of Sn in crystalline InGaZnO₄, with Ga and Zn ordered in rows", "Core-level shifts of the host's atoms around a guest on a site of Ga next to Sn on a site of Ga in crystalline InGaZnO₄, with Ga and Zn ordered in rows"], "method": "Every value is calculated by DFT, and not measured, in the plane-wave PAW program VASP 6.6.1. The cell has 168 sites, on a lattice from r²SCAN in our DFT code, with one mean-value k-point, a cutoff of 410 eV, a finer grid for the density than usual and the PAW files Al_GW, Ga_d_GW, In_d, O, Sn_d and Zn. The start is the lowest state of this charge in an earlier search of many sites, shapes and spins, in r²SCAN and HSE06. Its relaxation is in the meta-GGA r²SCAN, as a closed shell. That state's bonds, charges and core levels are used to choose at most three atoms, within 5.5 Å of the defect. On that structure, r²SCAN, the screened hybrid HSE06 and the GGA PBEsol give each one's binding energy as the difference of two total energies (ΔSCF), without and with a whole core hole. Its electron leaves the cell, the valence electrons relax, and the atoms and the other core electrons are held. The hole has no spin, and there is no spin–orbit coupling. Such an energy holds a constant of the PAW file, so only its shift is given, from a reference in the same supercell. Our own code aligns each cell with the perfect one by its far atoms' core levels, and takes out the potential of a charged defect's images, as Kumagai and Oba's point charges (Phys. Rev. B 89, 195205) in the crystal's calculated static permittivity. Bader charges are from critic2, with the smooth valence density summed in the whole density's basins, so they can differ from all-electron ones. The warm-ups start from neutral atoms' density, which in a charged cell draws a harmless warning from VASP's mixer (BRMIX).", "definitions": "A positive shift is to a higher binding energy. It's that between two peaks of one sample, with one Fermi level, in the limit of few defects. A defect that moves the Fermi level also moves all the peaks together, which isn't counted. A charged defect's own potential is counted, with no screening by free carriers or by a nearby defect of the other sign. The initial-state part is from the Kohn–Sham core level in the ground state, and the screening part is the rest, which is negative where the electrons screen the hole better than at the reference. The final state is the one that an SCF with a closed shell reached, and there are no satellites, widths or intensities. Few atoms lie beside a dilute defect, so a shift doesn't show that its peak could be seen. A small v is a vacancy.", "lab_check": "This method missed its lab check, whose mark was a mean miss of 25%. On 36 shifts of a host's atom with one or two known bonds changed, r²SCAN's mean miss was 0.63 eV, or 56% of the measured shifts' mean size (59% in HSE06 and 52% in PBEsol). Of the 34 that were measured at 0.3 eV or more, it gave 33 the right sign and 1 almost no shift, but it gave the smaller shift of Si–H in silicon the wrong sign. All are lines of O, C, Si, Ge or As, so no metal's line was checked, and none was measured at a lone defect in a bulk crystal. They are of the same bond at a surface, at an interface or in a film, where its strain, screening and charge differ. Our shift was too large in 13 of the 14 where our defect was charged (mostly O–H), and too small in 15 of the 22 where it was neutral. On 6 shifts between two forms of a guest, mostly in heavily doped or implanted samples, r²SCAN's mean miss was 2.55 eV (89%), with every sign right. Most of that miss is from two shifts in SiO₂ between forms of opposite charge, which it made about 2.5 times too large.", "known_error": "In our tests in r²SCAN, a cell about twice as large moved 35 shifts at 16 charged defects by a mean 0.02 eV (1.5% of their mean size) and at most 0.08, and 12 shifts at 6 neutral ones by a mean 0.04 eV (6%) and at most 0.15, at a deep defect in silicon. A cutoff of 600 eV with harder PAW files for the light elements moved 20 shifts by a mean 0.01 eV (0.7%). Like atoms' core levels in the perfect cells differ by up to 0.04 eV, and mostly by under 0.01, so a shift of under 0.1 eV means little. Searching 61 defects again, with three times the random moves, found a lower state at 7 of their 183 stable charges (4%).", "notes": ["In our tests on a few gas molecules, the frozen core of this PAW file for Al put two Al 2p shifts a mean 0.15 eV (12%) off all-electron ΔSCF's in PySCF."], "lines": [{"line": "Al 2p", "atom": "Al1", "which": "the defect's own Al", "neighbours_in_r²SCAN": "5 O at 1.80 to 2.09 Å", "Bader_charge_in_r²SCAN_e": 2.5, "against": "the line of Al_Ga(0) in the same crystal", "shift_eV": {"r²SCAN": 0.36, "HSE06": 0.37, "PBEsol": 0.34}, "agreement_between_methods": "The three methods agree on the sign. They span 0.03 eV, or 8% of their mean size.", "parts_in_r²SCAN_eV": {"initial_state": 0.36, "screening": 0.0}, "alignment_and_images_included_in_r²SCAN_eV": 0.36, "reference_sites_in_r²SCAN": [{"neighbours": "5 O at 1.80 to 2.08 Å", "Bader_charge_e": 2.5}]}, {"line": "Sn 3d", "atom": "Sn2", "which": "the defect's own Sn", "neighbours_in_r²SCAN": "5 O at 1.98 to 2.12 Å", "Bader_charge_in_r²SCAN_e": 2.45, "against": "the line of Sn_Ga(+1) in the same crystal", "shift_eV": {"r²SCAN": 0.02, "HSE06": 0.02, "PBEsol": 0.02}, "agreement_between_methods": "The three methods agree that it's within 0.1 eV of zero. They span 0.00 eV.", "parts_in_r²SCAN_eV": {"initial_state": 0.01, "screening": 0.01}, "alignment_and_images_included_in_r²SCAN_eV": -0.01, "reference_sites_in_r²SCAN": [{"neighbours": "5 O at 1.97 to 2.12 Å", "Bader_charge_e": 2.44}]}, {"line": "O 1s", "atom": "O5", "which": "the O whose bonds the defect changes most, or one of several such, which is on or near a site of its own, 1.8 Å from the nearest part of the defect", "neighbours_in_r²SCAN": "1 Al at 1.83 Å, 1 Sn at 1.99 Å and 1 Zn at 2.03 Å", "Bader_charge_in_r²SCAN_e": -1.41, "against": "the line of O on the same kind of site in the perfect crystal", "shift_eV": {"r²SCAN": 0.73, "HSE06": 0.76, "PBEsol": 0.65}, "shift_from_the_mean_line_of_all_its_sites_eV": {"r²SCAN": 1.0, "HSE06": 1.03, "PBEsol": 0.92}, "agreement_between_methods": "The three methods agree on the sign. They span 0.11 eV, or 15% of their mean size.", "parts_in_r²SCAN_eV": {"initial_state": 0.61, "screening": 0.12}, "alignment_and_images_included_in_r²SCAN_eV": 0.35, "reference_sites_in_r²SCAN": [{"share": 0.25, "neighbours": "2 Ga at 1.88 to 2.15 Å and 2 Zn at 1.97 to 1.98 Å", "Bader_charge_e": -1.3, "shift_from_the_mean_eV": 0.07}, {"is_this_atom's": true, "share": 0.25, "neighbours": "2 Ga at 1.89 to 1.90 Å and 2 Zn at 1.99 to 2.34 Å", "Bader_charge_e": -1.3, "shift_from_the_mean_eV": 0.27}, {"share": 0.25, "neighbours": "1 Zn at 1.98 Å and 3 In at 2.15 to 2.17 Å", "Bader_charge_e": -1.28, "shift_from_the_mean_eV": -0.24}, {"share": 0.25, "neighbours": "1 Ga at 1.94 Å and 3 In at 2.21 to 2.23 Å", "Bader_charge_e": -1.3, "shift_from_the_mean_eV": -0.1}]}], "structure_in_r²SCAN": {"shape": "One Al lies on a 5-fold site of Ga, with 5 O at 1.80 to 2.09 Å. One Sn lies on a 5-fold site of Ga, with 5 O at 1.98 to 2.12 Å. Those two atoms are 3.33 Å apart.", "largest_force_eV_per_Å": 0.03, "triplet_above_the_closed_shell_at_this_structure_and_k_point_eV": 2.55, "nearest_and_most_shifted_atoms": {"columns": "atom, x, y and z (Å from the defect's middle), Bader charge (e), and initial-state shift (eV; Al 2p, Ga 2p, O 1s, Sn 3d and Zn 2p) from its own site in the perfect crystal, or for one of the defect's own atoms from its reference", "rows": ["Al1 0.835 -1.439 0.013 +2.50 +0.36", "Sn2 -0.835 1.439 -0.012 +2.45 +0.01", "O3 2.343 -0.499 -0.246 -1.44 +0.04", "O4 0.852 -3.231 -0.163 -1.44 +0.03", "O5 -0.756 -0.546 -0.169 -1.41 +0.61", "O6 0.797 -1.397 1.890 -1.41 +0.06", "O7 0.849 2.436 -0.283 -1.29 +0.73", "O8 -2.535 2.460 -0.205 -1.29 +0.78", "O9 -0.854 1.452 1.997 -1.30 +0.78", "O10 0.819 -1.389 -2.080 -1.36 +0.35", "O11 -0.808 1.460 -2.133 -1.30 +1.03", "Ga12 2.412 -0.470 -2.460 +1.92 +0.32", "Ga13 0.821 2.415 -2.515 +1.92 +0.56", "Zn14 0.764 -3.311 -2.548 +1.33 +0.27", "Ga15 2.447 -4.245 -0.003 +1.93 +0.18", "Zn16 -0.866 -0.523 -2.598 +1.32 +0.58", "Zn17 -2.567 2.409 -2.583 +1.33 +0.51"]}, "references": {"Al_Ga(0)": "One Al lies on a 5-fold site of Ga, with 5 O at 1.80 to 2.08 Å.", "Sn_Ga(+1)": "One Sn lies on a 5-fold site of Ga, with 5 O at 1.97 to 2.12 Å."}, "primitive_cell_Å": ["6.6346 0.0248 0.0275", "-1.6479 2.8543 0.0000", "1.6985 0.9806 8.6074"], "supercell_matrix": [[-2, -3, 1], [0, 3, -1], [-1, -3, -1]], "nearest_image_Å": 13.2}, "run_times": ["r²SCAN relaxation in VASP, with core levels and a triplet's single point, 3 runs (168 atoms): 2,146 to 3,347 s each on 16 vCPUs (AMD EPYC).", "r²SCAN relaxation of the perfect cell in VASP, with core levels (168 atoms): 1,183 s on 16 vCPUs (AMD EPYC).", "r²SCAN single point in VASP, and its Bader charges in critic2, 4 runs (168 atoms): 760 to 1,367 s each on 16 vCPUs (AMD EPYC).", "r²SCAN single points without a core hole and with each, in VASP, from a semilocal warm-up, 4 runs (168 atoms): 1,573 to 3,347 s each on 16 vCPUs (AMD EPYC).", "HSE06 single point without a core hole, in VASP, from a semilocal warm-up, 4 runs (168 atoms): 2,800 to 4,202 s each on 16 vCPUs (AMD EPYC, Intel Xeon).", "HSE06 single point with a core hole, in VASP, from a semilocal warm-up, 9 runs (168 atoms): 2,747 to 3,961 s each on 16 vCPUs (AMD EPYC, Intel Xeon).", "PBEsol single points without a core hole and with each, in VASP, from a semilocal warm-up, 4 runs (168 atoms): 537 to 3,202 s each on 16 vCPUs (AMD EPYC).", "PBEsol single point without a core hole, in VASP, from a semilocal warm-up (168 atoms): 293 s on 16 vCPUs (AMD EPYC)."]}